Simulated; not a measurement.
{"formula": "GeS2", "space_group": "P2_1/c", "property": "the band gap as a Kohn–Sham gap plus an explicit derivative discontinuity", "method": {"name": "the GLLB-SC potential, starting from the crystal as relaxed in r²SCAN+rVV10", "program": "GPAW 26.7.0", "run_in": "GLLB-SC", "in_general": "Kuisma and colleagues' potential (2010) models exact exchange, and jumps when an electron is added. It runs self-consistently on the ground state's structure, in any antiferromagnetic order, without spin–orbit coupling. Against measured gaps (Tran and Blaha's list, 2017), at measured cells, ours err by 0.35 eV without bias for 29 common s–p semiconductors. They average 0.8 eV too high for 19 wide-gap insulators, and 0.9 too low for four copper(I) compounds. GPAW gives the levels and the discontinuity, and our own scripts find the band edges. Any check in JDFTx uses pseudopotentials from an atomic solver of our own, since it can't read GPAW's files."}, "values": {"band_gap_in_GLLB-SC_in_eV": 4.0, "excess_of_the_least_direct_gap_over_the_band_gap_in_GLLB-SC_in_eV": 0}, "structure": {"cell": {"a": 6.719, "b": 16.122, "c": 11.445, "beta": 90.79}, "sites": [["Ge", "4e", 0.1576, 0.1527, 0.279], ["Ge", "4e", 0.1734, 0.6925, 0.7761], ["Ge", "4e", 0.329, 0.1516, 0.7208], ["Ge", "4e", 0.3399, 0.5026, 0.7045], ["S", "4e", 0.0731, 0.1691, 0.5998], ["S", "4e", 0.1686, 0.6772, 0.2133], ["S", "4e", 0.1763, 0.6091, 0.622], ["S", "4e", 0.2213, 0.0364, 0.3779], ["S", "4e", 0.2727, 0.1129, 0.1053], ["S", "4e", 0.3293, 0.2442, 0.8633], ["S", "4e", 0.3332, 0.0257, 0.8006], ["S", "4e", 0.4202, 0.6677, 0.9019]], "relaxed_in": "r²SCAN+rVV10", "starting_structure": "a measured one from the Crystallography Open Database"}, "notes_on_the_results": {"notes": ["Band gap in GLLB-SC, by GPAW, on the structure that r²SCAN+rVV10 gave: 4.00 eV, direct, at Γ.", "The Kohn–Sham levels lie 2.87 eV apart, and the derivative discontinuity raises the empty ones by 1.13 eV.", "Band gap in r²SCAN+rVV10 itself, by our DFT code in the ground state: 2.72 eV, direct, at a point near k = (0, 0, 0.11). Here k is in the reciprocal axes of the conventional cell."]}, "run_times": {"this_calculation": ["GPAW, GLLB-SC ground state and band-edge search (48 atoms, 8 k-points): 89 min on 16 vCPUs (AMD EPYC)."]}}